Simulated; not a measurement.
{"formula": "Lu2TiO5", "space_group": "C2/c", "property": "effective masses", "method": {"name": "r²SCAN without spin–orbit coupling or phonons, as the bare bands' conductivity masses, averaged over each edge's carriers at 300 K", "program": "The DFT code and BoltzTraP2 26.3.1"}, "notes": ["A carrier's mass is the harmonic mean over directions.", "The distance to the next band is the least at one k-point, among the states within 0.1 eV of the edge.", "r²SCAN puts lutetium's filled 4f level too high, so it may form the valence top here or mix into it, where a real crystal's doesn't.", "Values are capped at 50 mₑ. A heavier mass is only rough, and the interpolation's noise can make it far too light.", "Coordinates of k are in the reciprocal axes of the conventional cell.", "The remaining notes are on the crystal's structure and ground state.", "In a wide-gap oxide of Ti, V, Nb, Ta, Mo or W, the gap in r²SCAN is typically 0 to 15% below the measured edge of absorption, by our tests."], "caution": "Some of these results are doubtful; see the notes after them.", "values": {"electron_mass_mₑ": 4.4, "electron_masses_by_direction_mₑ": {"along c": 2.2, "along b": 4.6, "normal to the bc plane": "over 50"}, "electron_density_of_states_mass_mₑ": 7.4, "effective_density_of_conduction_states_at_300_K_per_cm3": 5.1e+20, "conduction_bottom_at": "zone-boundary point k = (0.5, 0.5, 0)", "distance_to_the_next_conduction_band_eV": 0.07, "hole_mass_mₑ": 3.5, "hole_masses_by_direction_mₑ": {"at 19° from [101]": 2.2, "along b": 4.9, "at 7° from [10−1]": 5.1}, "hole_density_of_states_mass_mₑ": 5.5, "effective_density_of_valence_states_at_300_K_per_cm3": 3.3e+20, "valence_top_at": "Γ", "distance_to_the_next_valence_band_eV": 0.0}, "structure": {"cell": {"a": 11.428, "b": 5.192, "c": 7.387, "beta": 113.73}, "sites": [["Lu", "8f", 0.1395, 0.489, 0.2552], ["Ti", "4a", 0, 0, 0], ["O", "4e", 0, 0.169, 0.25], ["O", "8f", 0.0741, 0.3188, 0.9584], ["O", "8f", 0.1704, 0.1501, 0.6405]], "relaxed_in": "r²SCAN", "starting_structure": "a calculated one from the Alexandria database"}, "ground_state": {"method": "r²SCAN", "program": "dft", "energy_above_hull_meV_per_atom": 65, "magnetic_order": "none"}, "notes_on_the_results": {"notes": ["Electrons, whose edge lies at the zone-boundary point k = (0.5, 0.5, 0): 2.22 mₑ along c, 4.62 along b and 110 normal to the bc plane, with a harmonic mean of 4.44. Their density-of-states mass, with all bands and valleys, is 7.43 mₑ. At the edge's own wavevector, the next band lies 0.28 eV higher. Among the states within 0.1 eV of the edge, that vertical distance falls to about 0.07 eV.", "HSE06 puts the valence top at zone-boundary point k = (1, 0, 0), so the holes' masses may differ from these.", "The remaining notes are on the crystal's structure and ground state.", "The crystal lies 65 meV per atom above another structure of this formula, one from the Materials Project in space group Pnma."], "on_the_method": {"known_error": "We have no test on bands as narrow as its electrons' and holes', whose masses depend strongly on the functional, and whose real carriers often hop as small polarons."}}, "run_times": {"this_property": ["r²SCAN single point with band energies, 5 runs (16 atoms, 60 k-points): from 15 s (bands at 86 k-points) to 29 s (bands at 320 k-points) on 16 vCPUs (AMD EPYC), summing to 1.9 min.", "BoltzTraP2, band interpolation and Boltzmann transport (16 atoms, 9 bands, 599 irreducible k-points): 8 s on 4 vCPUs (Intel Xeon).", "Together these used 31 vCPU-minutes."]}}